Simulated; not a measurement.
{"film": "amorphous In–Zn oxide (In:Zn = 1:1)", "defect": "an oxygen vacancy", "method": "Plane-wave PAW DFT in VASP 6.6.1, with the potentials In_d, Ga_d_GW, Zn, O and H, at 450 eV, in a periodic amorphous cell of about 72 metal atoms, made self-consistent at the one k-point (¼, ¼, ¼). Each run begins with a rough one in PBEsol, which in a charged cell gives a BRMIX warning, as it starts from neutral atoms. Every run is a single point at a structure that r²SCAN relaxed in our DFT code, in a cell that a learned potential had quenched. A defect's structure is a minimum from a search about one site. It needn't be the lowest there, nor its charge the stable one. The cell has one defect for about 100 O, and a uniform background cancels any charge. Its O are matched to the perfect film's by the least movement, which also names any vacant site, and a distance from the defect is from the nearest of that site and its H. r²SCAN and LAK are meta-GGAs, and HSE06 is a screened hybrid. A quadrupole coupling, as NMR sees it, is C_Q = eQV_zz/h, where V_zz is the largest principal value in size of the electric field gradient at the nucleus, with the atoms at rest and no spin. η is that tensor's asymmetry, from 0 to 1, and near 1 the sign of C_Q means little. Q is 2.85783 for ²H, −25.58 for ¹⁷O, 772 for ¹¹⁵In, 107 for ⁷¹Ga and 122 for ⁶⁷Zn, in mb (Pyykkö, Mol. Phys. 116, 1328, 2018), the last good to 8%. The cores are frozen, so their polarisation is left out. The atoms described are any H, any hydroxyl's O, the nearest metal to any H on metal and, where electrons are trapped, the nearby metal or pair of metals whose spheres gain most s electrons in r²SCAN. Beside an H, those must also match the metals that hold the electrons in our DFT code. If that leaves no O or no metal, the most changed one is added, which is that within 4 Å whose 1s level the defect moves most, up or down. In, Ga and Zn count as bonded to O within 2.65, 2.35 and 2.5 Å, and to H within 2.45, 2.2 and 2.25, and H to O within 1.3.", "film's_making": "The film is modelled by 7 cubic, periodic and stoichiometric cells of 162 atoms, with no surface and no hydrogen of their own. A learned potential cooled each from a melt, at 10 K/ps from 1,900 to 700 K, at no pressure. 5 more of this film's cells were dropped for beginning to crystallise. r²SCAN relaxed the cells to zero pressure, though a cube keeps a shear stress of about 1 GPa, and aged them: it put a vacancy (neutral, and +2) or a proton at each O, or a hydride beside each metal atom, relaxed, undid that and relaxed again, and kept any form that was over 0.04 eV lower with no O–O or metal–metal bond. A wider search can still find lower ones. A sputtered or ALD film isn't made so, and its structure may differ.", "known_errors": "Against PySCF's r²SCAN with all electrons in 11 small molecules, the gradients at In, Ga and Zn were on average 10 to 12% too small with the usual potentials, and 2 to 4% with semicore ones, which free the next s and p shells. With either they were about 4% too small at O, and 3% too large at H. In four cells of amorphous InGaZnO₄, semicore potentials raised In's by 10%, Ga's by 9% and Zn's by 4%. No value here is corrected for that. In five defects' cells with the usual potentials, a cutoff of 600 eV or four k-points moved an element's in r²SCAN by under 1% on average. No larger cell was tried, and no second code has repeated a film.", "lab_check": "Against seven measured couplings of Zn, Ga and O in crystalline oxides and hydroxides, r²SCAN's median miss was 20%, which misses our bar of 15%, LAK's 20% and HSE06's 18%. r²SCAN's were 20 to 26% too small at three Ga, 43% at the one Zn, and up to 17% too large at three O. With semicore potentials, which we tried afterwards, its median miss was 18%. We found none at In or H, or in a film.", "series": "Quadrupole couplings: oxygen vacancies in amorphous In–Zn oxide (In:Zn = 1:1)", "cell": {"name": "cell 1, site 87", "atoms_with_no_defect": "In36 Zn36 O90", "side_Å": 12.82, "film's_density_g/cm³": 6.32}, "charge": "0", "metals_about_the_vacant_site_in_the_perfect_film": "In2Zn", "atoms_within_4_Å_of_the_defect_or_described_below,_by_their_numbers_in_this_cell,_xyz_in_Å": "the vacant site: 0.00 0.00 0.00; In 25: 1.05 -1.09 0.75; Zn 69: -0.39 1.70 0.11; In 8: -1.44 -0.69 -0.82; O 80: -0.04 -1.23 -2.38; O 149: -1.71 1.67 -1.35; O 108: 1.30 2.66 0.06; O 93: -1.16 2.05 1.83; O 144: 0.69 -0.41 2.87; O 127: -1.76 -2.46 0.59; O 125: 2.85 -0.09 1.26; O 104: -3.32 0.09 0.22; O 102: 2.37 -2.32 -0.61; Zn 67: 2.94 1.70 0.51; Zn 63: 0.94 0.12 -3.41; O 84: 2.44 0.89 -2.45; Zn 46: -3.02 1.25 1.71; O 79: 1.21 -3.06 1.73; O 141: -2.59 -2.08 -1.96; In 3: -0.71 0.97 3.72; Zn 51: 2.02 -2.27 -2.46", "about_this_form": ["In r²SCAN this form's highest filled level lies 0.3 to 0.7 eV under the conduction edge. "], "nuclei": [{"nucleus": "¹⁷O of atom 80", "is": "the most changed O within 4 Å", "neighbours_(and_how_many_O_each_metal_has)": "Zn at 1.96 Å (4 O), In at 2.08 Å (6 O), In at 2.17 Å (5 O), Zn at 2.31 Å (5 O)", "from_the_defect_Å": 2.68, "in_the_perfect_film": "Zn at 1.93 Å (4 O), In at 2.04 Å (5 O), In at 2.13 Å (6 O)", "moved_from_there_Å": 0.29, "in_the_perfect_film_in_r²SCAN": {"C_Q_MHz": 3.99, "η": 0.69}, "C_Q_MHz": {"r²SCAN": -2.95, "LAK": -2.76, "HSE06": -3.19}, "η": {"r²SCAN": 0.9, "LAK": 0.81, "HSE06": 0.88}}, {"nucleus": "¹¹⁵In of atom 25", "is": "a metal with a share of the trapped electrons", "neighbours": "O at 2.13, 2.20, 2.25 and 2.26 Å; nearest metal In at 2.97 Å", "from_the_defect_Å": 1.69, "in_the_perfect_film": "O at 1.99, 2.10, 2.11, 2.22 and 2.23 Å; nearest metal Zn at 3.03 Å", "moved_from_there_Å": 0.31, "s_electrons_gained_in_r²SCAN": 0.1, "in_the_perfect_film_in_r²SCAN": {"C_Q_MHz": -258, "η": 0.11}, "C_Q_MHz": {"r²SCAN": -178, "LAK": -198, "HSE06": -196}, "η": {"r²SCAN": 0.39, "LAK": 0.34, "HSE06": 0.36}}, {"nucleus": "¹¹⁵In of atom 8", "is": "a metal with a share of the trapped electrons", "neighbours": "O at 2.14, 2.17, 2.28, 2.28 and 2.43 Å; nearest metal Zn at 2.78 Å", "from_the_defect_Å": 1.8, "in_the_perfect_film": "O at 2.05, 2.13, 2.14, 2.25, 2.36 and 2.41 Å; nearest metal Zn at 2.92 Å", "moved_from_there_Å": 0.29, "s_electrons_gained_in_r²SCAN": 0.05, "in_the_perfect_film_in_r²SCAN": {"C_Q_MHz": 320, "η": 0.62}, "C_Q_MHz": {"r²SCAN": 216, "LAK": 219, "HSE06": 229}, "η": {"r²SCAN": 0.63, "LAK": 0.7, "HSE06": 0.65}}], "other_atoms_within_4_Å": {"columns": "the atom (and its neighbours), its distance from the defect in Å, C_Q in MHz in the perfect film in r²SCAN, the same here in r²SCAN, LAK and HSE06, and η here in r²SCAN", "rows": ["Zn 69 (3 O, was 4 O) 1.75 11.3 31.9 31.4 31.7 0.06", "O 149 (In3Zn) 2.74 3.98 4.49 4.14 4.69 0.33", "O 108 (Zn4) 2.96 1.97 -1.12 -1.08 -1.14 0.84", "O 93 (In2Zn2) 2.98 -1.16 1.47 1.42 1.53 0.52", "O 144 (In4) 2.98 -0.88 -0.50 -0.54 -0.49 0.37", "O 127 (In2Zn2) 3.08 -2.93 -2.61 -2.41 -2.92 0.45", "O 125 (In3Zn) 3.12 1.48 -2.16 -2.05 -2.19 0.96", "O 104 (In2Zn2) 3.33 2.74 -2.67 -2.59 -2.75 0.95", "O 102 (In2Zn2) 3.37 -1.87 1.74 1.62 1.79 0.63", "Zn 67 (4 O) 3.44 22.4 20.7 21.1 21.2 0.89", "Zn 63 (4 O) 3.54 24.8 22.3 22.9 22.8 0.63", "O 84 (Zn3) 3.57 4.51 4.00 3.86 4.08 0.62", "Zn 46 (4 O) 3.69 -19.9 -20.0 -20.4 -21.1 0.50", "O 79 (In2Zn2) 3.71 -2.25 -2.05 -1.96 -2.07 0.26", "O 141 (In3Zn, was In2Zn) 3.86 5.13 4.07 3.87 4.20 0.51", "In 3 (6 O) 3.91 -159 -159 -157 -167 0.73", "Zn 51 (5 O, was 4 O) 3.91 -33.8 -33.4 -33.8 -35.3 0.54"]}, "run_times": ["r²SCAN ground state, with core levels and field gradients, in VASP, 2 runs (161 to 162 atoms): 546 to 938 s each on 16 vCPUs (AMD EPYC, Intel Xeon).", "LAK ground state, with core levels and field gradients, in VASP (161 atoms): 956 s on 16 vCPUs (Intel Xeon).", "HSE06 ground state, with core levels and field gradients, in VASP (161 atoms): 1,524 s on 16 vCPUs (Intel Xeon)."]}